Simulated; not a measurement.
{"formula": "SrNpO2(SeO3)2", "space_group": "P-1", "property": "refractive index and optical absorption", "method": {"name": "r²SCAN by independent particles, moved to HSE06's gap, without excitons, local fields, phonons or spin–orbit coupling", "program": "dft", "known_error": "We have no test on magnets, and in our tests on 54 other crystals with direct gaps over 1.2 eV, it missed the refractive index measured below the gap by 3% on average."}, "notes": ["Spin–orbit coupling, which is left out, splits a partly filled f shell, and may change the gap and this spectrum markedly.", "The onsets share the error of HSE06's gap. We have no test on such magnets, and in our tests on four magnetic dioxides of actinides HSE06 missed the measured gap by 0.3 eV on average.", "Coordinates of k are in the reciprocal axes of the conventional cell.", "The remaining notes are on the crystal's structure and ground state.", "A partly filled 5f shell has several states in r²SCAN, and a calculation can end in one that is up to 0.1 eV per atom above the lowest, with another gap and another ranking of the magnetic orders.", "The ground state's moments on neptunium are the spins alone, without the orbital moments that spin–orbit coupling brings. The real moments on neptunium, and their order, may be quite different, or they may vanish.", "r²SCAN puts the filled 5f levels of neptunium too high and the empty ones too low, so the real gap may be much wider than r²SCAN's, as it was by 1.5 to 2 eV in our tests of three dioxides.", "With spin–orbit coupling a gap in r²SCAN is usually too narrow, so it needn't be nearer the real one than the gap without.", "r²SCAN can choose the wrong magnetic order, or give one to a crystal that really has none."], "caution": "Some of these results are doubtful; see the notes after them.", "values": {"refractive_index_at_long_wavelengths": 1.83, "electronic_permittivity": 3.36, "refractive_index_at_589_nm": 1.87, "refractive_index_at_589_nm_by_polarisation": {"at 35° from c": 1.82, "at 37° from a": 1.89, "at 23° from b": 1.91}, "birefringence_at_long_wavelengths": 0.074, "birefringence_at_589_nm": 0.091, "abbe_number": 27, "onset_of_direct_absorption_at_1_per_μm_eV": 3.64, "onset_above_band_gap_eV": 0.48, "onset_of_direct_absorption_at_10_per_μm_eV": 4.18, "direct_absorption_at_589_nm_per_μm": 0, "efficiency_of_an_ideal_solar_cell_0.5_μm_thick_by_direct_absorption_percent": 0.8}, "structure": {"cell": {"a": 5.7, "b": 6.807, "c": 11.271, "alpha": 104.16, "beta": 93.84, "gamma": 109.89}, "sites": [["Sr", "2i", 0.1646, 0.2516, 0.4378], ["Np", "2i", 0.3315, 0.7309, 0.8361], ["Se", "2i", 0.196, 0.1861, 0.8767], ["Se", "2i", 0.2308, 0.6964, 0.3411], ["O", "2i", 0.0577, 0.5172, 0.6574], ["O", "2i", 0.0651, 0.656, 0.9094], ["O", "2i", 0.1774, 0.8968, 0.4409], ["O", "2i", 0.1847, 0.9795, 0.7526], ["O", "2i", 0.3821, 0.4125, 0.8416], ["O", "2i", 0.4041, 0.1963, 0.2422], ["O", "2i", 0.4223, 0.6277, 0.4275], ["O", "2i", 0.4033, 0.1351, 0.9717]], "relaxed_in": "r²SCAN", "starting_structure": "a guess, made by putting other elements into another crystal's structure, and relaxing or resizing it with learned potentials"}, "ground_state": {"method": "r²SCAN", "program": "dft", "energy_above_hull_meV_per_atom": 0, "magnetic_order": "antiferromagnetic", "kind_of_order_is_decided_in_this_method": false}, "notes_on_the_results": {"notes": ["Every transition is moved up by 1.87 eV, which makes the least direct gap 3.18 eV, as in HSE06. The band gap in HSE06 is 3.16 eV, and without phonons nothing is absorbed between the two.", "The transition across r²SCAN's least direct gap, at the zone-boundary point k = (0.5, 0, −0.5), is forbidden or nearly so: its Kane energy 2|p|²/m is under 0.01 eV. No transition at that point up to 3.0 eV higher has a mean Kane energy of 1 eV.", "Direct absorption that is under 1 per μm, but can still matter in a thick piece, begins at the least direct gap of 3.18 eV.", "Some polarisation reaches 1 per μm at 3.55 eV, and at 4.09 eV all of them do, a spread of 0.54 eV. The first polarisation lies at 42° from c and the last at 38° from a, 79° apart. In between, the strongest absorption falls back to 0.97 per μm, at 3.60 eV.", "Up to 10 eV, the mean ε₂, smoothed by 0.1 eV, has peaks of 1.5 at 5.0 eV and 3.6 at 9.1 eV.", "Sunlight (AM1.5G) offers 1.2 mA/cm² above the band gap of 3.16 eV, of which a film 500 nm thick on a mirror, with no reflection at its front, absorbs 0.3. With only the radiative loss of a perfect absorber with that gap, a film's efficiency would be 0.8%. That is as uncertain as the absorption near the edge.", "The shift exceeds the gap that it corrects, so the strength of the absorption near the edge is uncertain. Where that absorption is strong, the index is uncertain too, even at long wavelengths. In a magnet one shift for all transitions is crude, and those within an ion's own shell, which colour many such crystals, are missing. With Np, spin–orbit coupling could lower the edge by anything from almost nothing to about 1.2 eV, and no value from this spectrum is corrected for that. If p, d or f levels of Np form a band edge, spin–orbit coupling mixes them, which can brighten a weak or forbidden transition, though not one that parity forbids, and can shrink the spread between polarisations. r²SCAN misplaces the f levels of Np, so the transitions from or to them are unreliable.", "The remaining notes are on the crystal's structure and ground state.", "The magnetic order is undecided, since the lowest states are too close to rank with confidence.", "The gap depends on the order: in r²SCAN and on the same k-points, another state, with a net moment of 1.0 μB per formula unit, has a gap that is 0.12 eV narrower."]}, "run_times": {"this_property": ["HSE06 single point with band energies, 2 runs (24 atoms, 24 k-points, bands at 6 k-points, spin-polarised): 19 to 24 min each on 16 vCPUs (Intel Xeon).", "PBEsol+U single point, 2 runs (24 atoms, 8 k-points, spin-polarised): 53 to 91 s each on 4 vCPUs (Intel Xeon).", "PBEsol+U search for the lowest filling of the orbitals (24 atoms, 8 k-points, spin-polarised, light settings): 3.3 min on 4 vCPUs (Intel Xeon).", "r²SCAN single point with independent-particle optics, 2 runs (24 atoms, 120 k-points, spin-polarised): 6.2 min (1 k-point for the optics, 66 empty bands) and 62 min (114 empty bands, k·p interpolation between the k-points) on 16 vCPUs (Intel Xeon).", "Together these used 30 vCPU-hours."]}}